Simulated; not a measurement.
{"formula": "MgTiNi2Sn2", "space_group": "R3m", "property": "Mössbauer parameters", "of": {"nucleus": "119Sn"}, "method": {"name": "r²SCAN", "program": "dft", "known_error": "In our tests its isomer shifts missed 27 measured ones by 0.12 mm/s on average, and its splittings were typically a quarter off, and too large for tin(II)."}, "notes": ["The parameters are for atoms at rest. Velocities are for the γ ray of 23.87 keV. The splitting has the sign of eQVzz, for the excited level's tabulated quadrupole moment Q of −132 mb (Stone, IAEA, INDC(NDS)-0833, 2021). A site's number counts its element's sites in the structure's order.", "The isomer shift is against CaSnO₃ or SnO₂, from the density at the nucleus by a straight line that is fitted to the measured shifts of 27 sites. How well it ranks similar crystals hasn't been tested.", "Spin–orbit coupling is left out, which can move the gradients at and beside Sn. In our tests it moved some heavy elements' by next to nothing, and Bi's in Bi₂Se₃ by over half."], "structure": {"cell": {"a": 4.217, "c": 20.999}, "sites": [["Mg", "3a", 0, 0, 0], ["Ti", "3a", 0, 0, 0.4949], ["Ni", "3a", 0, 0, 0.1258], ["Ni", "3a", 0, 0, 0.6174], ["Sn", "3a", 0, 0, 0.2458], ["Sn", "3a", 0, 0, 0.7475]], "relaxed_in": "r²SCAN", "starting_structure": "a calculated one, made by putting other elements into a structure from the Materials Project or the Crystallography Open Database and relaxing it with the learned potential PET-OMat"}, "values": {"sites": {"Sn1": {"isomer_shift_mm_per_s": 1.67, "quadrupole_splitting_mm_per_s": 0.25, "Vzz_1e21_V_per_m2": -3.07, "asymmetry": 0, "Vzz_axis": "along c (towards a neighbouring Ni)"}, "Sn2": {"isomer_shift_mm_per_s": 1.59, "quadrupole_splitting_mm_per_s": -0.06, "Vzz_1e21_V_per_m2": 0.72, "asymmetry": 0, "Vzz_axis": "along c (towards a neighbouring Ni)"}}, "mean_isomer_shift_mm_per_s": 1.63}, "ground_state": {"method": "r²SCAN", "program": "dft", "energy_above_hull_meV_per_atom": 64, "magnetic_order": "none"}, "notes_on_the_results": {"notes": ["By Löwdin's projections, Sn1's valence shell holds 1.54 s and 3.32 p electrons, of which the p orbital along the axis of Vzz holds 1.14 electrons, and the two across it 1.09 each on average; Sn2's valence shell holds 1.53 s and 3.54 p electrons, of which the p orbital along the axis of Vzz holds 1.19 electrons, and the two across it 1.17 each on average. These counts move charge from anions to cations, so they compare only between sites with like neighbours, and to about 0.03 electron. In our tests an imbalance of under 0.2 electron followed the gradient poorly. In a few test crystals an s electron was worth about +3.6 mm/s of shift, and a p electron −0.4."]}, "run_times": {"this_property": ["r²SCAN single point with electric field gradients (6 atoms, 4,000 k-points): 22 s on 16 vCPUs (AMD EPYC).", "r²SCAN single point with electric field gradients (6 atoms, 1,728 k-points): 42 s on 4 vCPUs (AMD EPYC).", "r²SCAN single point (6 atoms, 864 k-points): 40 s on 4 vCPUs (AMD EPYC).", "Together these used 11 vCPU-minutes."]}}